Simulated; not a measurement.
{"material": "amorphous Ni₈₁B₁₉", "nominal_atomic_percent": {"B": 19.0, "Ni": 81.0}, "how_its_cells_were_made": "The learned potential PET-MAD-S 1.6 cooled 6 melts of about 100 atoms (starting temperature 2400 to 2700 K) at 66 to 73 K/ps, with its pressure corrected to DFT's, to 45% of their starting temperature, and then to 300 K in a few ps. VASP, in r²SCAN at one k-point, with collinear spin from a ferromagnetic start, then relaxed each glass's atoms and volume at 0 K. So fast a quench leaves more disorder than a real glass has, and the composition may really crystallise or unmix.", "cell": "Number 3 of 6. One cell's values scatter about the glass's.", "atoms_in_the_cell": {"B": 20, "Ni": 83}, "structure": {"method": "A learned potential's quench, relaxed in r²SCAN by VASP.", "cubic_cell_side_angstrom": 9.991, "positions_angstrom": {"B": [[0.34, 6.78, 8.18], [7.11, 2.31, 7.28], [2.74, 7.93, 0.26], [3.92, 5.8, 8.3], [8.07, 8.47, 3.12], [7.71, 4.77, 9.06], [7.12, 1.38, 4.28], [1.92, 4.88, 5.79], [3.85, 4.27, 0.92], [1.78, 0.54, 8.52], [2.21, 6.82, 5.49], [9.92, 9.53, 5.29], [3.39, 1.22, 1.69], [0.72, 7.42, 2.77], [4.94, 8.55, 2.79], [0.66, 4.52, 0.86], [5.38, 6.36, 4.61], [8.19, 4.83, 6.11], [5.88, 6.7, 0.67], [6.46, 7.27, 7.34]], "Ni": [[7.81, 6.26, 0.38], [9.16, 7.92, 9.21], [8.01, 8.36, 6.77], [1.4, 1.1, 2.2], [6.13, 4.67, 4.03], [7.45, 3.1, 5.27], [7.83, 3.47, 2.74], [6.28, 4.36, 6.91], [7.5, 0.36, 2.61], [2.23, 4.63, 9.55], [8.74, 1.36, 6.31], [2.17, 6.27, 7.49], [9.72, 5.7, 2.12], [1.6, 8.44, 4.37], [2.19, 5.11, 2.06], [8.68, 3.63, 7.55], [8.55, 3.86, 0.61], [3.01, 8.26, 6.52], [7.13, 0.29, 7.9], [5.39, 0.37, 9.36], [9.07, 1.79, 3.91], [9.14, 7.94, 1.58], [5.43, 0.13, 4.02], [1.13, 5.88, 4.12], [6.73, 8.25, 1.64], [5.85, 2.33, 3.07], [1.62, 8.49, 8.66], [3.22, 9.57, 2.88], [1.26, 1.13, 4.55], [4.93, 2.27, 7.57], [1.14, 6.71, 0.34], [9.18, 1.64, 1.51], [9.52, 9.78, 7.89], [2.77, 7.28, 2.44], [6.0, 4.6, 1.14], [4.76, 3.01, 5.19], [5.91, 5.94, 8.78], [2.2, 3.6, 4.22], [2.77, 2.3, 8.79], [3.58, 0.27, 5.36], [8.56, 1.76, 9.04], [7.96, 9.84, 0.24], [3.48, 1.81, 3.55], [6.42, 8.01, 4.09], [0.58, 1.9, 7.67], [4.55, 8.33, 0.87], [4.11, 7.86, 8.57], [1.36, 3.97, 7.5], [3.56, 5.51, 4.57], [0.47, 7.91, 6.5], [6.6, 8.2, 9.12], [4.2, 3.98, 2.8], [4.06, 7.89, 4.49], [1.36, 8.83, 1.44], [9.2, 7.45, 4.35], [6.94, 1.95, 0.93], [2.43, 2.93, 1.33], [0.59, 2.79, 9.88], [8.14, 6.16, 7.76], [0.39, 3.42, 2.66], [7.94, 9.63, 4.86], [4.79, 6.52, 6.56], [6.63, 3.17, 9.03], [7.13, 6.37, 5.58], [3.65, 4.38, 6.82], [1.5, 0.04, 6.56], [0.41, 0.34, 9.96], [3.67, 0.28, 7.73], [4.48, 4.07, 9.03], [6.14, 1.13, 5.97], [5.05, 6.46, 2.59], [0.03, 5.62, 6.35], [9.81, 9.58, 3.21], [5.23, 0.38, 1.7], [7.51, 6.22, 2.79], [4.66, 2.4, 0.67], [9.85, 5.11, 9.06], [2.62, 2.25, 6.28], [5.5, 8.87, 6.51], [3.0, 0.08, 0.12], [0.21, 3.29, 5.48], [8.82, 4.9, 4.27], [3.9, 6.15, 0.34]]}}, "density": {"method": "The volume that VASP's r²SCAN gave after the learned potential's quench.", "known_error": "Against 31 measured amorphous metals it was 3% high on average, and its root-mean-square error in a change was 9%.", "g_per_cm3": 8.47}}